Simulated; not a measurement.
{"formula": "CdIn2Te4", "space_group": "I-4", "property": "relaxed structure and ground state", "method": {"name": "r²SCAN+D4", "program": "dft", "in_general": "The crystal is relaxed with density functional theory in a plane-wave PAW code, using r²SCAN+D4, with spin. That is r²SCAN, a meta-GGA functional, with the D4 correction for dispersion forces. DFT starts from a learned potential's guess (PET-MAD or PET-OMat) where that lies near the starting structure, and from the starting structure too where the guess goes far. A few collinear magnetic orders are tried wherever a moment survives, and the relaxation keeps the starting symmetry unless such an order lowers it. All this is at 0 K, for perfectly ordered crystals, without zero-point energy, spin–orbit coupling or a Hubbard U. D4 adds an attraction between pairs of atoms, whose strength goes by their elements, their numbers of neighbours and their estimated charges, and a term for triples. For many elements the pairs' strength can change abruptly with the number of neighbours, which put steps of up to 40 meV per atom in the energies of their measured crystals as we scaled the cells. Such steps turned up with Be, Na, Mg, K, Ca, Cr, Mn, Fe, Co, Ni, Rb, Sr, Tc, Ru, Pd, In, Sn, Cs, Ba, Eu, Re, Os, Tl and Pb, though seldom with some of them. Smaller ones, of up to about 7 meV per atom, also turned up with some of the other elements, most often Mo and W.", "caveats": ["Spin–orbit coupling, which is left out, may narrow this gap. In our tests on 257 tellurides, pooled over methods from PBE and r²SCAN to hybrids and G₀W₀, it took 0.2 eV off the gap in the median, and up to 0.6."]}, "notes": ["The dispersion term of r²SCAN+D4 can change abruptly with an atom's number of neighbours. As we scaled measured crystals' cells, this put steps of up to 8 meV per atom in the energies of some with In. We didn't check this crystal or its elements' references for such a step. One could make its cell and energy wrong."], "values": {"volume_Å3_per_atom": 35.66, "density_g_per_cm3": 5.67, "formation_energy_eV_per_atom": -0.495, "band_gap_eV": 1.37, "least_direct_gap_eV": 1.37, "magnetic_order": "none"}, "structure": {"cell": {"a": 6.317, "c": 12.511}, "sites": [["Cd", "2a", 0, 0, 0], ["In", "2b", 0, 0, 0.5], ["In", "2c", 0, 0.5, 0.25], ["Te", "8g", 0.2251, 0.2703, 0.637]], "relaxed_in": "r²SCAN+D4", "starting_structure": "a measured one from the Crystallography Open Database", "before_relaxation": {"space_group": "I-4", "cell": {"a": 6.205, "c": 12.401}, "sites": [["Cd", "2a", 0, 0, 0], ["In", "2b", 0, 0, 0.5], ["In", "2c", 0, 0.5, 0.25], ["Te", "8g", 0.24, 0.26, 0.63]]}}, "measured": ["Measured at an unlisted temperature: a = 6.205 Å and c = 12.401 Å (Hahn et al., Zeitschrift für anorganische und allgemeine Chemie 279, 241, 1955; COD 1537379). The relaxed volume is 4.6% larger. In the measured cell, the relaxed fractional coordinates put every atom within 0.15 Å of its measured place."], "notes_on_the_results": {"notes": ["Relaxed CdIn₂Te₄: space group I-4, 7 atoms in the primitive cell, 35.66 Å³ per atom, 5.67 g/cm³", "Neighbours: Cd has 4 Te at 2.84 Å [CdTe₄ tetrahedron]. In1 has 4 Te at 2.81 Å [InTe₄ tetrahedron, angles 105 to 112°]. In2 has 4 Te at 2.82 Å [InTe₄ tetrahedron, angles 105 to 120°]. Te has 2 In at 2.81 and 2.82 Å and 1 Cd at 2.84 Å.", "Formation energy: −0.495 eV per atom, from hcp Cd (space group P6_3/mmc), fcc In (space group Fm-3m, not its usual form) and trigonal Te (space group P3_121).", "Magnetism: no moments survive from a start with parallel spins.", "Band gap (r²SCAN+D4): 1.37 eV, direct, at Γ. Spin–orbit coupling, which is left out, may narrow this gap. In our tests on 257 tellurides, pooled over methods from PBE and r²SCAN to hybrids and G₀W₀, it took 0.2 eV off the gap in the median, and up to 0.6."]}, "run_times": {"this_calculation": ["r²SCAN+D4 single point (7 atoms, 36 k-points, spin-polarised): 12 s on 4 vCPUs (Intel Xeon).", "r²SCAN+D4 relaxation (7 atoms, 36 k-points, 6 steps): 16 s on 4 vCPUs (Intel Xeon).", "r²SCAN+D4 relaxation (7 atoms, 144 k-points, 5 steps): 7 s on 16 vCPUs (AMD EPYC).", "r²SCAN+D4 single point with band energies, 2 runs (7 atoms, 36 k-points): 9 s (bands at 3 k-points) and 18 s (bands at 49 k-points) on 4 vCPUs (Intel Xeon).", "Together these used 5.5 vCPU-minutes."]}}